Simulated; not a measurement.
{"formula": "Ta5Al3", "space_group": "C2/m", "property": "plasma frequency and Fermi velocity", "method": {"name": "r²SCAN", "program": "The DFT code and BoltzTraP2 26.3.1", "known_error": "In our tests on 28 metals, its plasma frequencies missed the measured ones by 13% in the median and were mostly too high, most of all in the magnets Fe and FeSn, at 1.7 and 2.6 times the measured."}, "notes": ["BoltzTraP2 interpolated the bands from 1656 irreducible k-points. The sums over the Fermi surface are at 300 K, without spin–orbit coupling. The plasma frequency is Drude's, unscreened. All electrons are taken to have one mean free path λ, which isn't calculated. Correlations that make electrons heavier are left out."], "caution": "The crystal's structure or ground state is in some doubt; see the notes after the results.", "structure": {"cell": {"a": 5.099, "b": 14.582, "c": 7.717, "beta": 109.13}, "sites": [["Ta", "4i", 0.2494, 0, 0.4988], ["Ta", "8j", 0.1012, 0.3236, 0.7029], ["Ta", "8j", 0.1725, 0.1014, 0.8529], ["Al", "4g", 0, 0.2508, 0], ["Al", "4h", 0, 0.166, 0.5], ["Al", "4i", 0.3398, 0, 0.168]], "relaxed_in": "r²SCAN", "starting_structure": "a calculated one from the Alexandria database"}, "values": {"plasma_frequency_eV": 2.67, "rms_fermi_velocity_1e5_m_per_s": 2.93, "resistivity_times_mean_free_path_1e-16_ohm_m2": 22.1, "lowest_plasma_frequency_eV": 2.16, "highest_plasma_frequency_eV": 3.46, "resistivity_times_mean_free_path_along_best_axis_1e-16_ohm_m2": 14.9, "resistivity_times_mean_free_path_along_worst_axis_1e-16_ohm_m2": 29.3}, "ground_state": {"method": "r²SCAN", "program": "dft", "energy_above_hull_meV_per_atom": 44, "magnetic_order": "none"}, "notes_on_the_results": {"notes": ["The plasma frequency is 3.46 eV along a, 2.17 along b and 2.16 normal to the ab plane, with a root mean square of 2.67.", "The resistivity times λ is 14.9 × 10⁻¹⁶ Ω m² at 2° from a, 29.0 along b and 29.3 at 2° from the normal to the ab plane, with a harmonic mean of 22.1.", "The remaining notes are on the crystal's structure and ground state.", "The crystal's structure is within 0.1 Å of space group I4/mcm.", "Learned potentials relaxed some other structures of this formula and put them higher, and DFT didn't calculate them, so one may still be lower."]}, "run_times": {"this_property": ["r²SCAN single point with band energies, 8 runs (16 atoms, 192 k-points): from 16 s (bands at 98 k-points) to 39 s (bands at 828 k-points) on 16 vCPUs (AMD EPYC), summing to 3.6 min.", "BoltzTraP2, band interpolation and Boltzmann transport, 4 runs (16 atoms, 8 bands): from 3 s (98 irreducible k-points) to 11 s (1,656 irreducible k-points) on 4 vCPUs, summing to 21 s.", "Together these used 59 vCPU-minutes."]}}